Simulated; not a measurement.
{"formula": "V3Te", "space_group": "Pm-3n", "property": "surface energy and work function", "of": {"face": "(1 1 1)", "terminations": ["3 V, with Te at 0.71 Å beneath it as cut", "Te, with 3 V at 0.70 Å beneath it as cut"]}, "method": {"name": "r²SCAN on a slab", "program": "dft", "known_error": "In our r²SCAN tests, work functions were 0.2 eV too low on average and up to 0.7 (37 faces of 16 crystals), and five elements' mean surface energies within 21% of measurement; compounds' are untested."}, "notes": ["The surface stress is rough: in our test on one face of a metal, it went from 0.8 to 1.9 N/m with the mesh and the thickness.", "The cut breaks 36.3 V–V (2.44 to 2.99 Å) and 29.1 V–Te (2.73 Å) bonds per nm², for the two new faces together.", "The slab's two sides differ, so its energy and stress are their means, and any pair of numbers is in the order of the terminations.", "The slab is bare and stoichiometric. A learned potential (PET-OMat) chose its cut and starting positions, from which r²SCAN relaxed it, with its middle held. A reconstruction may have been missed, and no other thickness was tried.", "The values leave out spin–orbit coupling."], "values": {"mean_surface_energy_J_per_m2": 2.05, "work_function_eV": [3.72, 3.9], "mean_tensile_surface_stress_averaged_over_directions_N_per_m": 2.3, "outer_atoms_move_out_from_slab_middle_A": [{"V": -0.1}, {"Te": 0.09}]}, "structure": {"cell": {"a": 4.882}, "sites": [["V", "6c", 0.25, 0, 0.5], ["Te", "2a", 0, 0, 0]], "relaxed_in": "r²SCAN", "starting_structure": "a calculated one from the Alexandria database", "slab": {"atoms": 32, "thickness_A": 11.3, "surface_cell": {"a": 6.9, "b": 6.9, "gamma": 60.0}}}, "ground_state": {"method": "r²SCAN", "program": "dft", "energy_above_hull_meV_per_atom": 130, "magnetic_order": "none"}, "notes_on_the_results": {"notes": ["Another cut of this face gives 1.98 J/m²."]}, "run_times": {"this_property": ["The learned potential PET-OMat, first guess at the structure, which DFT may not use (8 atoms): 7 s on 4 vCPUs (AMD EPYC).", "The learned potential PET-OMat, screening and relaxations of candidate slabs, 3 runs (at most 112 atoms): from 54 s (1 face) to 1.9 min (8 faces) on 16 vCPUs, summing to 3.9 min.", "r²SCAN relaxation in a fixed cell, 2 runs (24 atoms, 48 k-points, cell with vacuum): 75 s (5 steps) and 3.3 min (6 steps) on 4 vCPUs.", "r²SCAN single point, 4 runs: from 30 s (16 atoms, 896 k-points) to 4.1 min (24 atoms, 96 k-points, cell with vacuum) on 4 vCPUs, summing to 9.8 min.", "r²SCAN relaxation in a fixed cell, 4 runs (cell with vacuum): from 32 s (32 atoms, 36 k-points, 5 steps) to 3.6 min (64 atoms, 24 k-points, 7 steps) on 16 vCPUs (AMD EPYC), summing to 6.5 min.", "r²SCAN single point, 5 runs: from 25 s (32 atoms, 64 k-points, cell with vacuum) to 2.2 min (64 atoms, 40 k-points, cell with vacuum) on 16 vCPUs (AMD EPYC), summing to 5.2 min.", "r²SCAN single point, 2 runs (8 atoms): 29 s (2,016 k-points) and 49 s (1,472 k-points) on 4 vCPUs (AMD EPYC).", "Together these used 5.2 vCPU-hours.", "These runs were for 6 cuts of its faces together."]}}